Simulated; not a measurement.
{"formula": "Sr2ZnBiSb", "space_group": "P2_1/m", "property": "Bader charges", "method": {"name": "r²SCAN+rVV10, with Bader's analysis of the density", "program": "our DFT code", "known_error": "In our tests on over 100 crystals, our DFT code's and VASP's mean charges of an element differed by 0.01 e in the median, and by about 0.3 e at most, in perchlorates, where our DFT code's match a calculation with all the electrons."}, "notes": ["A Bader charge is not an oxidation state: in a salt it's usually smaller, and in an alloy it also counts how the atoms share the space.", "Our own script averages the atoms' charges, and gives any maximum of the density on a bond between two like atoms of a non-metal or metalloid to those atoms.", "Electrons between the atoms, as in an electride, count as an atom's unless the density has a maximum there.", "The values leave out spin–orbit coupling."], "caution": "The crystal's structure or ground state is in some doubt; see the notes after the results.", "structure": {"cell": {"a": 6.971, "b": 4.819, "c": 9.698, "beta": 92.96}, "sites": [["Sr", "2e", 0.1832, 0.25, 0.3571], ["Sr", "2e", 0.2537, 0.25, 0.9024], ["Zn", "2e", 0.5186, 0.25, 0.6394], ["Bi", "2e", 0.7059, 0.25, 0.3826], ["Sb", "2e", 0.7567, 0.25, 0.8666]], "relaxed_in": "r²SCAN+rVV10", "starting_structure": "a calculated one from the Alexandria database"}, "values": {"mean_charges_e": {"Sr": 1.4, "Zn": 0.05, "Bi": -1.22, "Sb": -1.64}, "mean_basin_volumes_Å3": {"Sr": 21.5, "Zn": 18.6, "Bi": 47.9, "Sb": 53.1}}, "ground_state": {"method": "r²SCAN+rVV10", "program": "our DFT code", "energy_above_hull_meV_per_atom": 24, "magnetic_order": "none"}, "notes_on_the_results": {"notes": ["The remaining notes are on the crystal's structure and ground state.", "The ground state's bands, in r²SCAN+rVV10, touch or overlap only slightly, and that functional can close a real gap.", "Spin–orbit coupling takes the ground state's density of states at the Fermi level from 0.04 to 0.07 per eV per atom."]}, "run_times": {"this_property": ["Our DFT code, r²SCAN+rVV10 single point with Bader charges (10 atoms, 280 k-points): 14 s on 16 vCPUs (AMD EPYC)."]}}